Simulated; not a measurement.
{"material": "amorphous La₀.₆Ca₀.₄O₁.₃ on GaN", "family": "amorphous insulators on GaN and silicon carbide", "design": {"channel": "GaN", "host": "La", "guest": "Ca", "share": 0.4, "nitrogen": 0}, "what": "one periodic stack of partly crystallised La₀.₆Ca₀.₄O₁.₃ and GaN(0001), with two interfaces", "formula": "Ca17Ga120La26H18N120O65", "method": "Quenched from the melt with the learned potential PET-MAD, and partly relaxed in r²SCAN with the channel's inner planes held. The barriers use this stack's line-up, HSE06 edges for the channel, and dielectric-dependent PBE0 edges for the vibrating glass. The channel is two mirrored halves, whose backs are capped with hydrogen and face each other across a gap.", "check_against_measurements": {"summary": "Barriers for holes were compared with 18 photoemission values from three groups, mostly of simple oxides on GaN. A change of insulator within one group's values was 0.63 eV off, against 1.03 eV for predicting no change, but among the metal oxides alone it was hardly better than predicting no change. Barriers for electrons failed the same check (1.6 eV off, no better than no change), and oxynitrides, the interface's own dipole and the other properties are unchecked.", "properties": {"barrier for holes": {"bar": "missed, with an error in a change of 0.63 eV, where 0.5 was allowed and predicting no change gives 1.03", "least_change_taken_as_resolved": "0.65 eV"}}, "failed": {"barrier for electrons": "an error in a change of 1.63 eV, against a bar of 0.50 and 1.60 for predicting no change"}}, "known_limit": "Against 12 measured cases on GaN and SiC, ten of this method's conduction edges were within about 0.8 eV, as often high as low. MgO's was about 3 eV too low, and that of an oxide of Al and Ti 1.5 eV too high. So a change in the barrier for electrons between insulators was no better than predicting none.", "caveats": ["By our own rule, a cell is partly crystallised if its cations' strongest Bragg peak is over half a perfect crystal's. Glassy ones have 0.15 to 0.4 of it, and some lie between.", "The hybrid's gaps of these glasses can miss those of real films by about 2 eV either way. Silica's is 9.9 eV against a measured 8.9 (Afanas'ev and Stesmans, 2000), and MgO's barriers on GaN are 2.3 eV for holes and 0.1 for electrons, against a measured 1.2 and 2.8 (Supardan and colleagues, 2019)."], "against_photoemission": "This very pair wasn't compared. In the check's La₂O₃ on GaN, the barrier for holes is 0.97 eV below one group's measured value. This design may miss by another amount.", "quench_ps": 13.8, "partly_crystallised": true, "strongest_bragg_peak_of_the_cations": 0.676, "barriers_ev": {"electrons": 1.477, "holes": 0.352}, "r2scan_gap_at_one_k_point_ev": 1.875, "largest_force_left_ev_angstrom": 0.088, "structure_from_learned_potential": {"lattice_angstrom": [[9.567, 5.524, 0.0], [-9.567, 5.524, 0.0], [0.0, 0.0, 48.602]], "sites_fractional": [["Ga", 0.996, 0.4968, 0.5771], ["Ga", 0.1666, 0.8276, 0.5784], ["Ga", 0.0089, 0.0138, 0.5791], ["Ga", 0.1674, 0.3467, 0.5791], ["Ga", 0.3445, 0.6728, 0.5777], ["Ga", 0.3378, 0.173, 0.5783], ["Ga", 0.4991, 0.496, 0.5777], ["Ga", 0.6778, 0.8355, 0.5782], ["Ga", 0.5006, 0.0007, 0.5683], ["Ga", 0.6655, 0.3312, 0.5797], ["Ga", 0.8343, 0.6677, 0.5704], ["Ga", 0.8281, 0.1623, 0.5799], ["N", 0.1702, 0.6641, 0.5647], ["N", 0.3304, 0.9988, 0.5643], ["N", 0.1738, 0.1787, 0.5649], ["N", 0.3386, 0.5054, 0.564], ["N", 0.5105, 0.8375, 0.5635], ["N", 0.5038, 0.3334, 0.564], ["N", 0.6656, 0.6646, 0.5635], ["N", 0.839, 0.0034, 0.5646], ["N", 0.6681, 0.1686, 0.5635], ["N", 0.8298, 0.4982, 0.5636], ["N", 0.0035, 0.8386, 0.5655], ["N", 0.9927, 0.3287, 0.5646], ["Ga", 0.1672, 0.6659, 0.5243], ["Ga", 0.3308, 0.0004, 0.5232], ["Ga", 0.1678, 0.1693, 0.5247], ["Ga", 0.3334, 0.4998, 0.5241], ["Ga", 0.5011, 0.8312, 0.5229], ["Ga", 0.5008, 0.3334, 0.5242], ["Ga", 0.6645, 0.6659, 0.5231], ["Ga", 0.8344, 0.0011, 0.5245], ["Ga", 0.6701, 0.1697, 0.5232], ["Ga", 0.8326, 0.4979, 0.5232], ["Ga", 0.002, 0.8362, 0.5238], ["Ga", 0.9993, 0.3319, 0.5245], ["N", 0.0, 0.5, 0.5107], ["N", 0.1667, 0.8333, 0.5107], ["N", 0.0, 0.0, 0.5107], ["N", 0.1667, 0.3333, 0.5107], ["N", 0.3333, 0.6667, 0.5107], ["N", 0.3333, 0.1667, 0.5107], ["N", 0.5, 0.5, 0.5107], ["N", 0.6667, 0.8333, 0.5107], ["N", 0.5, 0.0, 0.5107], ["N", 0.6667, 0.3333, 0.5107], ["N", 0.8333, 0.6667, 0.5107], ["N", 0.8333, 0.1667, 0.5107], ["Ga", 0.0, 0.5, 0.4704], ["Ga", 0.1667, 0.8333, 0.4704], ["Ga", 0.0, 0.0, 0.4704], ["Ga", 0.1667, 0.3333, 0.4704], ["Ga", 0.3333, 0.6667, 0.4704], ["Ga", 0.3333, 0.1667, 0.4704], ["Ga", 0.5, 0.5, 0.4704], ["Ga", 0.6667, 0.8333, 0.4704], ["Ga", 0.5, 0.0, 0.4704], ["Ga", 0.6667, 0.3333, 0.4704], ["Ga", 0.8333, 0.6667, 0.4704], ["Ga", 0.8333, 0.1667, 0.4704], ["N", 0.1667, 0.6667, 0.4573], ["N", 0.3333, 1.0, 0.4573], ["N", 0.1667, 0.1667, 0.4573], ["N", 0.3333, 0.5, 0.4573], ["N", 0.5, 0.8333, 0.4573], ["N", 0.5, 0.3333, 0.4573], ["N", 0.6667, 0.6667, 0.4573], ["N", 0.8333, 1.0, 0.4573], ["N", 0.6667, 0.1667, 0.4573], ["N", 0.8333, 0.5, 0.4573], ["N", 0.0, 0.8333, 0.4573], ["N", 1.0, 0.3333, 0.4573], ["Ga", 0.1667, 0.6667, 0.417], ["Ga", 0.3333, 1.0, 0.417], ["Ga", 0.1667, 0.1667, 0.417], ["Ga", 0.3333, 0.5, 0.417], ["Ga", 0.5, 0.8333, 0.417], ["Ga", 0.5, 0.3333, 0.417], ["Ga", 0.6667, 0.6667, 0.417], ["Ga", 0.8333, 1.0, 0.417], ["Ga", 0.6667, 0.1667, 0.417], ["Ga", 0.8333, 0.5, 0.417], ["Ga", 0.0, 0.8333, 0.417], ["Ga", 1.0, 0.3333, 0.417], ["N", 0.0, 0.5, 0.4038], ["N", 0.1667, 0.8333, 0.4038], ["N", 0.0, 0.0, 0.4038], ["N", 0.1667, 0.3333, 0.4038], ["N", 0.3333, 0.6667, 0.4038], ["N", 0.3333, 0.1667, 0.4038], ["N", 0.5, 0.5, 0.4038], ["N", 0.6667, 0.8333, 0.4038], ["N", 0.5, 0.0, 0.4038], ["N", 0.6667, 0.3333, 0.4038], ["N", 0.8333, 0.6667, 0.4038], ["N", 0.8333, 0.1667, 0.4038], ["Ga", 0.0, 0.5, 0.3635], ["Ga", 0.1667, 0.8333, 0.3635], ["Ga", 0.0, 0.0, 0.3635], ["Ga", 0.1667, 0.3333, 0.3635], ["Ga", 0.3333, 0.6667, 0.3635], ["Ga", 0.3333, 0.1667, 0.3635], ["Ga", 0.5, 0.5, 0.3635], ["Ga", 0.6667, 0.8333, 0.3635], ["Ga", 0.5, 0.0, 0.3635], ["Ga", 0.6667, 0.3333, 0.3635], ["Ga", 0.8333, 0.6667, 0.3635], ["Ga", 0.8333, 0.1667, 0.3635], ["N", 0.1667, 0.6667, 0.3504], ["N", 0.3333, 1.0, 0.3504], ["N", 0.1667, 0.1667, 0.3504], ["N", 0.3333, 0.5, 0.3504], ["N", 0.5, 0.8333, 0.3504], ["N", 0.5, 0.3333, 0.3504], ["N", 0.6667, 0.6667, 0.3504], ["N", 0.8333, 1.0, 0.3504], ["N", 0.6667, 0.1667, 0.3504], ["N", 0.8333, 0.5, 0.3504], ["N", 0.0, 0.8333, 0.3504], ["N", 1.0, 0.3333, 0.3504], ["H", 0.3333, 1.0, 0.3294], ["H", 0.1667, 0.1667, 0.3294], ["H", 0.3333, 0.5, 0.3294], ["H", 0.5, 0.8333, 0.3294], ["H", 0.6667, 0.6667, 0.3294], ["H", 0.6667, 0.1667, 0.3294], ["H", 0.8333, 0.5, 0.3294], ["H", 0.0, 0.8333, 0.3294], ["H", 1.0, 0.3333, 0.3294], ["Ga", 0.001, 0.5006, 0.0072], ["Ga", 0.1678, 0.8399, 0.0013], ["Ga", 0.9977, 0.9997, 0.0078], ["Ga", 0.1735, 0.3329, 0.9942], ["Ga", 0.3323, 0.6711, 0.9972], ["Ga", 0.3451, 0.1673, 0.9998], ["Ga", 0.5011, 0.5056, 0.998], ["Ga", 0.6869, 0.8367, 0.9979], ["Ga", 0.5152, 0.9985, 0.0006], ["Ga", 0.6652, 0.3321, 0.0078], ["Ga", 0.8405, 0.6596, 0.0012], ["Ga", 0.841, 0.1748, 0.9947], ["N", 0.1659, 0.6709, 0.0137], ["N", 0.3436, 0.9993, 0.0134], ["N", 0.173, 0.1664, 0.0115], ["N", 0.3312, 0.5012, 0.011], ["N", 0.5094, 0.8269, 0.0119], ["N", 0.5022, 0.3401, 0.014], ["N", 0.6736, 0.665, 0.0125], ["N", 0.8365, 0.0115, 0.0139], ["N", 0.6767, 0.1707, 0.0132], ["N", 0.8334, 0.4936, 0.0171], ["N", 0.9983, 0.8324, 0.015], ["N", 0.0085, 0.3352, 0.0112], ["Ga", 0.169, 0.6687, 0.0543], ["Ga", 0.3353, 0.0003, 0.0534], ["Ga", 0.1696, 0.1693, 0.0534], ["Ga", 0.3326, 0.5003, 0.0518], ["Ga", 0.501, 0.8312, 0.0525], ["Ga", 0.4988, 0.3351, 0.0544], ["Ga", 0.6667, 0.6664, 0.0528], ["Ga", 0.8308, 0.0009, 0.054], ["Ga", 0.6683, 0.1653, 0.054], ["Ga", 0.8334, 0.5004, 0.0565], ["Ga", 0.9997, 0.8318, 0.055], ["Ga", 0.0009, 0.3304, 0.0529], ["N", 0.0, 0.5, 0.0666], ["N", 0.1667, 0.8333, 0.0666], ["N", 0.0, 0.0, 0.0666], ["N", 0.1667, 0.3333, 0.0666], ["N", 0.3333, 0.6667, 0.0666], ["N", 0.3333, 0.1667, 0.0666], ["N", 0.5, 0.5, 0.0666], ["N", 0.6667, 0.8333, 0.0666], ["N", 0.5, 0.0, 0.0666], ["N", 0.6667, 0.3333, 0.0666], ["N", 0.8333, 0.6667, 0.0666], ["N", 0.8333, 0.1667, 0.0666], ["Ga", 0.0, 0.5, 0.1069], ["Ga", 0.1667, 0.8333, 0.1069], ["Ga", 0.0, 0.0, 0.1069], ["Ga", 0.1667, 0.3333, 0.1069], ["Ga", 0.3333, 0.6667, 0.1069], ["Ga", 0.3333, 0.1667, 0.1069], ["Ga", 0.5, 0.5, 0.1069], ["Ga", 0.6667, 0.8333, 0.1069], ["Ga", 0.5, 0.0, 0.1069], ["Ga", 0.6667, 0.3333, 0.1069], ["Ga", 0.8333, 0.6667, 0.1069], ["Ga", 0.8333, 0.1667, 0.1069], ["N", 0.1667, 0.6667, 0.12], ["N", 0.3333, 1.0, 0.12], ["N", 0.1667, 0.1667, 0.12], ["N", 0.3333, 0.5, 0.12], ["N", 0.5, 0.8333, 0.12], ["N", 0.5, 0.3333, 0.12], ["N", 0.6667, 0.6667, 0.12], ["N", 0.8333, 1.0, 0.12], ["N", 0.6667, 0.1667, 0.12], ["N", 0.8333, 0.5, 0.12], ["N", 0.0, 0.8333, 0.12], ["N", 1.0, 0.3333, 0.12], ["Ga", 0.1667, 0.6667, 0.1603], ["Ga", 0.3333, 1.0, 0.1603], ["Ga", 0.1667, 0.1667, 0.1603], ["Ga", 0.3333, 0.5, 0.1603], ["Ga", 0.5, 0.8333, 0.1603], ["Ga", 0.5, 0.3333, 0.1603], ["Ga", 0.6667, 0.6667, 0.1603], ["Ga", 0.8333, 1.0, 0.1603], ["Ga", 0.6667, 0.1667, 0.1603], ["Ga", 0.8333, 0.5, 0.1603], ["Ga", 0.0, 0.8333, 0.1603], ["Ga", 1.0, 0.3333, 0.1603], ["N", 0.0, 0.5, 0.1735], ["N", 0.1667, 0.8333, 0.1735], ["N", 0.0, 0.0, 0.1735], ["N", 0.1667, 0.3333, 0.1735], ["N", 0.3333, 0.6667, 0.1735], ["N", 0.3333, 0.1667, 0.1735], ["N", 0.5, 0.5, 0.1735], ["N", 0.6667, 0.8333, 0.1735], ["N", 0.5, 0.0, 0.1735], ["N", 0.6667, 0.3333, 0.1735], ["N", 0.8333, 0.6667, 0.1735], ["N", 0.8333, 0.1667, 0.1735], ["Ga", 0.0, 0.5, 0.2138], ["Ga", 0.1667, 0.8333, 0.2138], ["Ga", 0.0, 0.0, 0.2138], ["Ga", 0.1667, 0.3333, 0.2138], ["Ga", 0.3333, 0.6667, 0.2138], ["Ga", 0.3333, 0.1667, 0.2138], ["Ga", 0.5, 0.5, 0.2138], ["Ga", 0.6667, 0.8333, 0.2138], ["Ga", 0.5, 0.0, 0.2138], ["Ga", 0.6667, 0.3333, 0.2138], ["Ga", 0.8333, 0.6667, 0.2138], ["Ga", 0.8333, 0.1667, 0.2138], ["N", 0.1667, 0.6667, 0.2269], ["N", 0.3333, 1.0, 0.2269], ["N", 0.1667, 0.1667, 0.2269], ["N", 0.3333, 0.5, 0.2269], ["N", 0.5, 0.8333, 0.2269], ["N", 0.5, 0.3333, 0.2269], ["N", 0.6667, 0.6667, 0.2269], ["N", 0.8333, 1.0, 0.2269], ["N", 0.6667, 0.1667, 0.2269], ["N", 0.8333, 0.5, 0.2269], ["N", 0.0, 0.8333, 0.2269], ["N", 1.0, 0.3333, 0.2269], ["H", 0.3333, 1.0, 0.2479], ["H", 0.1667, 0.1667, 0.2479], ["H", 0.3333, 0.5, 0.2479], ["H", 0.5, 0.8333, 0.2479], ["H", 0.6667, 0.6667, 0.2479], ["H", 0.6667, 0.1667, 0.2479], ["H", 0.8333, 0.5, 0.2479], ["H", 0.0, 0.8333, 0.2479], ["H", 1.0, 0.3333, 0.2479], ["O", 0.4394, 0.8736, 0.912], ["La", 0.5595, 0.4048, 0.7891], ["La", 0.3777, 0.3143, 0.9285], ["La", 0.3706, 0.6431, 0.9211], ["Ca", 0.5215, 0.3372, 0.6429], ["Ca", 0.7977, 0.2985, 0.8482], ["O", 0.2891, 0.6912, 0.9616], ["Ca", 0.7582, 0.1142, 0.7021], ["O", 0.1474, 0.8691, 0.9652], ["O", 0.5397, 0.6877, 0.7147], ["O", 0.1965, 0.3075, 0.7336], ["Ca", 0.8532, 0.0009, 0.6412], ["La", 0.0862, 0.8997, 0.8802], ["O", 0.3674, 0.028, 0.7775], ["O", 0.106, 0.0693, 0.8497], ["O", 0.4949, 0.4861, 0.6154], ["O", 0.747, 0.2918, 0.802], ["O", 0.9413, 0.0564, 0.9084], ["O", 0.9868, 0.5356, 0.6764], ["O", 0.834, 0.7928, 0.86], ["La", 0.4834, 0.938, 0.8648], ["O", 0.5894, 0.4679, 0.9056], ["O", 0.619, 0.7514, 0.9134], ["O", 0.2176, 0.7081, 0.718], ["O", 0.0409, 0.0517, 0.6162], ["O", 0.464, 0.5355, 0.7752], ["O", 0.3522, 0.1695, 0.6157], ["O", 0.6534, 0.9565, 0.8306], ["O", 0.4376, 0.6987, 0.8637], ["O", 0.6613, 0.3033, 0.6165], ["Ca", 0.6148, 0.8434, 0.7479], ["O", 0.6399, 0.2162, 0.6749], ["O", 0.9792, 0.9095, 0.6729], ["Ca", 0.8786, 0.4252, 0.7679], ["O", 0.559, 0.004, 0.9645], ["O", 0.3369, 0.9267, 0.6712], ["Ca", 0.7632, 0.4472, 0.6992], ["O", 0.2396, 0.0617, 0.9143], ["O", 0.2529, 0.4948, 0.8251], ["O", 0.8571, 0.3356, 0.7248], ["La", 0.5293, 0.6653, 0.6419], ["O", 0.7968, 0.5703, 0.779], ["O", 0.9639, 0.7723, 0.9186], ["La", 0.0899, 0.4547, 0.7113], ["La", 0.4442, 0.108, 0.7048], ["La", 0.5785, 0.0646, 0.795], ["O", 0.1095, 0.5264, 0.7633], ["O", 0.6204, 0.5462, 0.8274], ["La", 0.1889, 0.9985, 0.6411], ["O", 0.8668, 0.1932, 0.9577], ["La", 0.8663, 0.032, 0.8597], ["O", 0.1268, 0.5533, 0.9088], ["O", 0.4809, 0.0977, 0.8334], ["O", 0.2706, 0.3956, 0.897], ["O", 0.9831, 0.2163, 0.6764], ["Ca", 0.7514, 0.7654, 0.6939], ["O", 0.0702, 0.8283, 0.7929], ["O", 0.8679, 0.6709, 0.7175], ["La", 0.7298, 0.6466, 0.9375], ["O", 0.4927, 0.3021, 0.7353], ["La", 0.7035, 0.9882, 0.9292], ["Ca", 0.0574, 0.6601, 0.9416], ["O", 0.7062, 0.8163, 0.6145], ["La", 0.1705, 0.6159, 0.6363], ["Ca", 0.8448, 0.3318, 0.6411], ["La", 0.8989, 0.8009, 0.7588], ["Ca", 0.5663, 0.0347, 0.6406], ["La", 0.229, 0.4161, 0.7813], ["O", 0.6123, 0.5235, 0.6763], ["O", 0.1817, 0.3102, 0.9568], ["Ca", 0.2559, 0.031, 0.8187], ["O", 0.7119, 0.0936, 0.885], ["O", 0.1518, 0.9571, 0.7293], ["Ca", 0.4281, 0.7929, 0.695], ["O", 0.2186, 0.8245, 0.8561], ["O", 0.5037, 0.5178, 0.9605], ["La", 0.8821, 0.6727, 0.8233], ["O", 0.9994, 0.2873, 0.8624], ["O", 0.9706, 0.5073, 0.6137], ["O", 0.7857, 0.1318, 0.6172], ["O", 0.4029, 0.1851, 0.9645], ["La", 0.2376, 0.7881, 0.7643], ["O", 0.1667, 0.4123, 0.614], ["La", 0.6002, 0.6188, 0.8726], ["La", 0.4304, 0.4513, 0.7097], ["La", 0.3609, 0.9764, 0.9422], ["Ca", 0.2121, 0.3031, 0.8512], ["La", 0.5376, 0.7157, 0.8116], ["O", 0.4428, 0.8079, 0.7816], ["La", 0.1594, 0.581, 0.8582], ["O", 0.2922, 0.5292, 0.6734], ["O", 0.389, 0.7211, 0.6148], ["O", 0.8692, 0.5988, 0.9679], ["La", 0.076, 0.7707, 0.694], ["La", 0.0623, 0.0972, 0.7055], ["O", 0.7857, 0.862, 0.9648], ["Ca", 0.0328, 0.9747, 0.9414], ["O", 0.9342, 0.5311, 0.8469], ["O", 0.639, 0.9086, 0.6671], ["O", 0.1697, 0.8158, 0.6159], ["O", 0.5456, 0.9869, 0.7242], ["Ca", 0.1914, 0.3115, 0.6492], ["O", 0.3021, 0.2135, 0.6774], ["O", 0.297, 0.2481, 0.7985], ["Ca", 0.2826, 0.1484, 0.7576], ["O", 0.7369, 0.8179, 0.7839], ["O", 0.8391, 0.954, 0.7252], ["La", 0.0381, 0.3007, 0.916]]}, "structure_after_r2scan": {"lattice_angstrom": [[9.567, 5.524, 0.0], [-9.567, 5.524, 0.0], [0.0, 0.0, 48.602]], "sites_fractional": [["Ga", 0.9921, 0.4925, 0.5771], ["Ga", 0.1611, 0.8262, 0.5782], ["Ga", 0.0039, 0.015, 0.579], ["Ga", 0.1676, 0.3471, 0.5797], ["Ga", 0.3385, 0.6729, 0.5784], ["Ga", 0.3353, 0.1678, 0.5783], ["Ga", 0.4957, 0.494, 0.5771], ["Ga", 0.6715, 0.8313, 0.5783], ["Ga", 0.5001, 0.0009, 0.5692], ["Ga", 0.6629, 0.3339, 0.5793], ["Ga", 0.8326, 0.6684, 0.5711], ["Ga", 0.8212, 0.1594, 0.5801], ["N", 0.1648, 0.6621, 0.5647], ["N", 0.3279, 0.9947, 0.564], ["N", 0.1725, 0.1777, 0.5652], ["N", 0.3363, 0.5073, 0.5639], ["N", 0.5062, 0.8358, 0.5636], ["N", 0.4987, 0.3306, 0.5636], ["N", 0.6632, 0.6625, 0.5633], ["N", 0.8327, 0.0005, 0.5646], ["N", 0.6651, 0.1702, 0.5632], ["N", 0.8295, 0.5, 0.5635], ["N", 1.0, 0.8403, 0.565], ["N", 0.9909, 0.3251, 0.5648], ["Ga", 0.1667, 0.6656, 0.5246], ["Ga", 0.3308, 0.9999, 0.5234], ["Ga", 0.1679, 0.1695, 0.5251], ["Ga", 0.333, 0.5003, 0.5244], ["Ga", 0.5007, 0.8313, 0.5233], ["Ga", 0.5001, 0.333, 0.5242], ["Ga", 0.6645, 0.6657, 0.5233], ["Ga", 0.8336, 0.0008, 0.5248], ["Ga", 0.6694, 0.1697, 0.5233], ["Ga", 0.8326, 0.4984, 0.5235], ["Ga", 0.0013, 0.8363, 0.524], ["Ga", 0.999, 0.3312, 0.5249], ["N", 0.0, 0.5, 0.5107], ["N", 0.1667, 0.8333, 0.5107], ["N", 0.0, 0.0, 0.5107], ["N", 0.1667, 0.3333, 0.5107], ["N", 0.3333, 0.6667, 0.5107], ["N", 0.3333, 0.1667, 0.5107], ["N", 0.5, 0.5, 0.5107], ["N", 0.6667, 0.8333, 0.5107], ["N", 0.5, 0.0, 0.5107], ["N", 0.6667, 0.3333, 0.5107], ["N", 0.8333, 0.6667, 0.5107], ["N", 0.8333, 0.1667, 0.5107], ["Ga", 0.0, 0.5, 0.4704], ["Ga", 0.1667, 0.8333, 0.4704], ["Ga", 0.0, 0.0, 0.4704], ["Ga", 0.1667, 0.3333, 0.4704], ["Ga", 0.3333, 0.6667, 0.4704], ["Ga", 0.3333, 0.1667, 0.4704], ["Ga", 0.5, 0.5, 0.4704], ["Ga", 0.6667, 0.8333, 0.4704], ["Ga", 0.5, 0.0, 0.4704], ["Ga", 0.6667, 0.3333, 0.4704], ["Ga", 0.8333, 0.6667, 0.4704], ["Ga", 0.8333, 0.1667, 0.4704], ["N", 0.1667, 0.6667, 0.4573], ["N", 0.3333, 1.0, 0.4573], ["N", 0.1667, 0.1667, 0.4573], ["N", 0.3333, 0.5, 0.4573], ["N", 0.5, 0.8333, 0.4573], ["N", 0.5, 0.3333, 0.4573], ["N", 0.6667, 0.6667, 0.4573], ["N", 0.8333, 1.0, 0.4573], ["N", 0.6667, 0.1667, 0.4573], ["N", 0.8333, 0.5, 0.4573], ["N", 0.0, 0.8333, 0.4573], ["N", 1.0, 0.3333, 0.4573], ["Ga", 0.1667, 0.6667, 0.417], ["Ga", 0.3333, 1.0, 0.417], ["Ga", 0.1667, 0.1667, 0.417], ["Ga", 0.3333, 0.5, 0.417], ["Ga", 0.5, 0.8333, 0.417], ["Ga", 0.5, 0.3333, 0.417], ["Ga", 0.6667, 0.6667, 0.417], ["Ga", 0.8333, 1.0, 0.417], ["Ga", 0.6667, 0.1667, 0.417], ["Ga", 0.8333, 0.5, 0.417], ["Ga", 0.0, 0.8333, 0.417], ["Ga", 1.0, 0.3333, 0.417], ["N", 0.0, 0.5, 0.4038], ["N", 0.1667, 0.8333, 0.4038], ["N", 0.0, 0.0, 0.4038], ["N", 0.1667, 0.3333, 0.4038], ["N", 0.3333, 0.6667, 0.4038], ["N", 0.3333, 0.1667, 0.4038], ["N", 0.5, 0.5, 0.4038], ["N", 0.6667, 0.8333, 0.4038], ["N", 0.5, 0.0, 0.4038], ["N", 0.6667, 0.3333, 0.4038], ["N", 0.8333, 0.6667, 0.4038], ["N", 0.8333, 0.1667, 0.4038], ["Ga", 0.0, 0.5, 0.3635], ["Ga", 0.1667, 0.8333, 0.3635], ["Ga", 0.0, 0.0, 0.3635], ["Ga", 0.1667, 0.3333, 0.3635], ["Ga", 0.3333, 0.6667, 0.3635], ["Ga", 0.3333, 0.1667, 0.3635], ["Ga", 0.5, 0.5, 0.3635], ["Ga", 0.6667, 0.8333, 0.3635], ["Ga", 0.5, 0.0, 0.3635], ["Ga", 0.6667, 0.3333, 0.3635], ["Ga", 0.8333, 0.6667, 0.3635], ["Ga", 0.8333, 0.1667, 0.3635], ["N", 0.1667, 0.6667, 0.3504], ["N", 0.3333, 1.0, 0.3504], ["N", 0.1667, 0.1667, 0.3504], ["N", 0.3333, 0.5, 0.3504], ["N", 0.5, 0.8333, 0.3504], ["N", 0.5, 0.3333, 0.3504], ["N", 0.6667, 0.6667, 0.3504], ["N", 0.8333, 1.0, 0.3504], ["N", 0.6667, 0.1667, 0.3504], ["N", 0.8333, 0.5, 0.3504], ["N", 0.0, 0.8333, 0.3504], ["N", 1.0, 0.3333, 0.3504], ["H", 0.3333, 1.0, 0.3294], ["H", 0.1667, 0.1667, 0.3294], ["H", 0.3333, 0.5, 0.3294], ["H", 0.5, 0.8333, 0.3294], ["H", 0.6667, 0.6667, 0.3294], ["H", 0.6667, 0.1667, 0.3294], ["H", 0.8333, 0.5, 0.3294], ["H", 0.0, 0.8333, 0.3294], ["H", 1.0, 0.3333, 0.3294], ["Ga", 0.0, 0.4991, 0.0071], ["Ga", 0.1601, 0.8356, 0.001], ["Ga", 0.9952, 0.9975, 0.0076], ["Ga", 0.1677, 0.3301, 0.994], ["Ga", 0.3262, 0.6686, 0.9967], ["Ga", 0.3407, 0.167, 0.9996], ["Ga", 0.4952, 0.503, 0.9978], ["Ga", 0.6805, 0.8351, 0.9976], ["Ga", 0.5082, 0.9977, 0.9998], ["Ga", 0.6649, 0.3336, 0.0058], ["Ga", 0.8324, 0.6561, 0.0003], ["Ga", 0.8356, 0.1716, 0.9942], ["N", 0.1628, 0.6702, 0.0142], ["N", 0.3368, 0.9971, 0.013], ["N", 0.1692, 0.1652, 0.012], ["N", 0.3259, 0.4992, 0.0111], ["N", 0.5044, 0.8266, 0.0116], ["N", 0.5007, 0.3388, 0.0137], ["N", 0.6679, 0.6635, 0.0124], ["N", 0.8334, 0.0089, 0.0136], ["N", 0.6718, 0.1694, 0.0128], ["N", 0.8326, 0.4939, 0.0167], ["N", 0.991, 0.8282, 0.0151], ["N", 0.0032, 0.332, 0.0112], ["Ga", 0.1686, 0.6687, 0.0541], ["Ga", 0.3346, 0.9999, 0.0529], ["Ga", 0.1691, 0.1691, 0.0531], ["Ga", 0.3317, 0.5001, 0.0515], ["Ga", 0.5004, 0.831, 0.052], ["Ga", 0.4992, 0.3351, 0.0538], ["Ga", 0.6661, 0.6662, 0.0524], ["Ga", 0.8304, 0.0008, 0.0536], ["Ga", 0.6679, 0.1657, 0.0532], ["Ga", 0.833, 0.5002, 0.0559], ["Ga", 0.9988, 0.8312, 0.0547], ["Ga", 0.0005, 0.3301, 0.0525], ["N", 0.0, 0.5, 0.0666], ["N", 0.1667, 0.8333, 0.0666], ["N", 0.0, 0.0, 0.0666], ["N", 0.1667, 0.3333, 0.0666], ["N", 0.3333, 0.6667, 0.0666], ["N", 0.3333, 0.1667, 0.0666], ["N", 0.5, 0.5, 0.0666], ["N", 0.6667, 0.8333, 0.0666], ["N", 0.5, 0.0, 0.0666], ["N", 0.6667, 0.3333, 0.0666], ["N", 0.8333, 0.6667, 0.0666], ["N", 0.8333, 0.1667, 0.0666], ["Ga", 0.0, 0.5, 0.1069], ["Ga", 0.1667, 0.8333, 0.1069], ["Ga", 0.0, 0.0, 0.1069], ["Ga", 0.1667, 0.3333, 0.1069], ["Ga", 0.3333, 0.6667, 0.1069], ["Ga", 0.3333, 0.1667, 0.1069], ["Ga", 0.5, 0.5, 0.1069], ["Ga", 0.6667, 0.8333, 0.1069], ["Ga", 0.5, 0.0, 0.1069], ["Ga", 0.6667, 0.3333, 0.1069], ["Ga", 0.8333, 0.6667, 0.1069], ["Ga", 0.8333, 0.1667, 0.1069], ["N", 0.1667, 0.6667, 0.12], ["N", 0.3333, 1.0, 0.12], ["N", 0.1667, 0.1667, 0.12], ["N", 0.3333, 0.5, 0.12], ["N", 0.5, 0.8333, 0.12], ["N", 0.5, 0.3333, 0.12], ["N", 0.6667, 0.6667, 0.12], ["N", 0.8333, 1.0, 0.12], ["N", 0.6667, 0.1667, 0.12], ["N", 0.8333, 0.5, 0.12], ["N", 0.0, 0.8333, 0.12], ["N", 1.0, 0.3333, 0.12], ["Ga", 0.1667, 0.6667, 0.1603], ["Ga", 0.3333, 1.0, 0.1603], ["Ga", 0.1667, 0.1667, 0.1603], ["Ga", 0.3333, 0.5, 0.1603], ["Ga", 0.5, 0.8333, 0.1603], ["Ga", 0.5, 0.3333, 0.1603], ["Ga", 0.6667, 0.6667, 0.1603], ["Ga", 0.8333, 1.0, 0.1603], ["Ga", 0.6667, 0.1667, 0.1603], ["Ga", 0.8333, 0.5, 0.1603], ["Ga", 0.0, 0.8333, 0.1603], ["Ga", 1.0, 0.3333, 0.1603], ["N", 0.0, 0.5, 0.1735], ["N", 0.1667, 0.8333, 0.1735], ["N", 0.0, 0.0, 0.1735], ["N", 0.1667, 0.3333, 0.1735], ["N", 0.3333, 0.6667, 0.1735], ["N", 0.3333, 0.1667, 0.1735], ["N", 0.5, 0.5, 0.1735], ["N", 0.6667, 0.8333, 0.1735], ["N", 0.5, 0.0, 0.1735], ["N", 0.6667, 0.3333, 0.1735], ["N", 0.8333, 0.6667, 0.1735], ["N", 0.8333, 0.1667, 0.1735], ["Ga", 0.0, 0.5, 0.2138], ["Ga", 0.1667, 0.8333, 0.2138], ["Ga", 0.0, 0.0, 0.2138], ["Ga", 0.1667, 0.3333, 0.2138], ["Ga", 0.3333, 0.6667, 0.2138], ["Ga", 0.3333, 0.1667, 0.2138], ["Ga", 0.5, 0.5, 0.2138], ["Ga", 0.6667, 0.8333, 0.2138], ["Ga", 0.5, 0.0, 0.2138], ["Ga", 0.6667, 0.3333, 0.2138], ["Ga", 0.8333, 0.6667, 0.2138], ["Ga", 0.8333, 0.1667, 0.2138], ["N", 0.1667, 0.6667, 0.2269], ["N", 0.3333, 1.0, 0.2269], ["N", 0.1667, 0.1667, 0.2269], ["N", 0.3333, 0.5, 0.2269], ["N", 0.5, 0.8333, 0.2269], ["N", 0.5, 0.3333, 0.2269], ["N", 0.6667, 0.6667, 0.2269], ["N", 0.8333, 1.0, 0.2269], ["N", 0.6667, 0.1667, 0.2269], ["N", 0.8333, 0.5, 0.2269], ["N", 0.0, 0.8333, 0.2269], ["N", 1.0, 0.3333, 0.2269], ["H", 0.3333, 1.0, 0.2479], ["H", 0.1667, 0.1667, 0.2479], ["H", 0.3333, 0.5, 0.2479], ["H", 0.5, 0.8333, 0.2479], ["H", 0.6667, 0.6667, 0.2479], ["H", 0.6667, 0.1667, 0.2479], ["H", 0.8333, 0.5, 0.2479], ["H", 0.0, 0.8333, 0.2479], ["H", 1.0, 0.3333, 0.2479], ["O", 0.4114, 0.8705, 0.912], ["La", 0.504, 0.3824, 0.7883], ["La", 0.3519, 0.3067, 0.928], ["La", 0.339, 0.6343, 0.919], ["Ca", 0.4987, 0.3219, 0.6425], ["Ca", 0.7624, 0.2813, 0.848], ["O", 0.2689, 0.68, 0.962], ["Ca", 0.717, 0.0978, 0.7013], ["O", 0.1227, 0.8573, 0.9654], ["O", 0.5024, 0.6735, 0.7152], ["O", 0.15, 0.2905, 0.7323], ["Ca", 0.8225, 0.9862, 0.6407], ["La", 0.0509, 0.8931, 0.8798], ["O", 0.3253, 0.0102, 0.777], ["O", 0.0643, 0.0553, 0.8485], ["O", 0.4821, 0.4747, 0.6142], ["O", 0.7372, 0.2498, 0.802], ["O", 0.9102, 0.0429, 0.9067], ["O", 0.9441, 0.5169, 0.6756], ["O", 0.7927, 0.7796, 0.8592], ["La", 0.4432, 0.9263, 0.8647], ["O", 0.5586, 0.4646, 0.9043], ["O", 0.5907, 0.7461, 0.9127], ["O", 0.1749, 0.6927, 0.7169], ["O", 0.0226, 0.0559, 0.616], ["O", 0.4037, 0.5019, 0.7719], ["O", 0.3442, 0.1421, 0.6152], ["O", 0.5971, 0.9213, 0.8311], ["O", 0.3807, 0.6794, 0.8672], ["O", 0.6558, 0.3211, 0.6159], ["Ca", 0.5756, 0.832, 0.7474], ["O", 0.596, 0.1948, 0.6736], ["O", 0.9401, 0.896, 0.6717], ["Ca", 0.8333, 0.3984, 0.7679], ["O", 0.5372, 0.0012, 0.9634], ["O", 0.3001, 0.9025, 0.6693], ["Ca", 0.7208, 0.4292, 0.6986], ["O", 0.2123, 0.0553, 0.9143], ["O", 0.2202, 0.4854, 0.8236], ["O", 0.8109, 0.3157, 0.7239], ["La", 0.4976, 0.6427, 0.6412], ["O", 0.7455, 0.5383, 0.7792], ["O", 0.9377, 0.7661, 0.9188], ["La", 0.0457, 0.4386, 0.7113], ["La", 0.4012, 0.0868, 0.7046], ["La", 0.5373, 0.0433, 0.7954], ["O", 0.0641, 0.5056, 0.7618], ["O", 0.5685, 0.5263, 0.8268], ["La", 0.1617, 0.9902, 0.6411], ["O", 0.849, 0.186, 0.9572], ["La", 0.8266, 0.0158, 0.8581], ["O", 0.092, 0.5399, 0.9083], ["O", 0.4466, 0.0907, 0.8327], ["O", 0.2404, 0.3818, 0.8963], ["O", 0.9391, 0.1998, 0.6753], ["Ca", 0.7091, 0.7529, 0.6933], ["O", 0.0219, 0.8071, 0.7912], ["O", 0.8235, 0.6521, 0.7164], ["La", 0.702, 0.6395, 0.9359], ["O", 0.4441, 0.2787, 0.7352], ["La", 0.6751, 0.9801, 0.9279], ["Ca", 0.0268, 0.65, 0.9404], ["O", 0.6836, 0.7995, 0.6145], ["La", 0.1495, 0.6121, 0.6372], ["Ca", 0.8146, 0.315, 0.6419], ["La", 0.8486, 0.7738, 0.7581], ["Ca", 0.5151, 0.9957, 0.6413], ["La", 0.1701, 0.3844, 0.7809], ["O", 0.5657, 0.5039, 0.6762], ["O", 0.1611, 0.2968, 0.957], ["Ca", 0.2139, 0.0096, 0.8183], ["O", 0.6808, 0.0828, 0.8836], ["O", 0.1103, 0.9389, 0.7277], ["Ca", 0.3853, 0.769, 0.6948], ["O", 0.178, 0.8152, 0.8544], ["O", 0.4863, 0.5093, 0.9606], ["La", 0.8341, 0.653, 0.8228], ["O", 0.9709, 0.2808, 0.8627], ["O", 0.9601, 0.4827, 0.6136], ["O", 0.7568, 0.1174, 0.6159], ["O", 0.3888, 0.184, 0.9639], ["La", 0.194, 0.769, 0.7632], ["O", 0.1772, 0.4187, 0.6142], ["La", 0.5576, 0.6087, 0.8715], ["La", 0.3907, 0.4384, 0.7119], ["La", 0.3343, 0.9715, 0.9422], ["Ca", 0.1789, 0.2906, 0.8502], ["La", 0.4808, 0.6881, 0.8102], ["O", 0.4009, 0.7919, 0.78], ["La", 0.1177, 0.5657, 0.8574], ["O", 0.2561, 0.5194, 0.6736], ["O", 0.3729, 0.7312, 0.6152], ["O", 0.8367, 0.5818, 0.9668], ["La", 0.0304, 0.7521, 0.693], ["La", 0.0193, 0.0788, 0.705], ["O", 0.7697, 0.8587, 0.9639], ["Ca", 0.0039, 0.9706, 0.9409], ["O", 0.8902, 0.5129, 0.8456], ["O", 0.6029, 0.8837, 0.6665], ["O", 0.1377, 0.8035, 0.6153], ["O", 0.5039, 0.9679, 0.7226], ["Ca", 0.1519, 0.299, 0.6507], ["O", 0.2538, 0.1871, 0.6758], ["O", 0.2464, 0.2254, 0.7983], ["Ca", 0.2341, 0.1228, 0.7574], ["O", 0.6843, 0.7871, 0.7829], ["O", 0.7972, 0.9376, 0.7248], ["La", 0.0098, 0.2899, 0.9142]]}, "definitions": "The barrier for holes is the channel's valence edge less the insulator's, and that for electrons is the insulator's conduction edge less the channel's. By our own rule, the glass's valence edge passes over one filled level for every 20 anions, which in oxides usually puts it 0.2 to 0.7 eV under the highest, and with nitrogen can put it further. Its conduction edge passes over up to as many empty levels that are spread over fewer than ten atoms.", "run_times": ["r²SCAN and HSE06 on the channel's crystal (4 atoms): 11 s on 16 vCPUs (Intel Xeon).", "melt, quench and vibrations of the glass with PET-MAD, 6 runs (99 atoms): 762 to 4,415 s each on 4 vCPUs (AMD EPYC, Intel Xeon).", "r²SCAN relaxation of the glass in the DFT code, 6 runs (99 atoms): 246 to 858 s each on 16 vCPUs (AMD EPYC, Intel Xeon).", "levels of the glass in the DFT code, once with HSE06 and twice with dielectric-dependent PBE0, 6 runs (99 atoms): 327 to 1,084 s each on 16 vCPUs (AMD EPYC, Intel Xeon).", "melt and quench of the insulator on the channel with PET-MAD, 10 runs (276 atoms): 715 to 1,442 s each on 16 vCPUs (AMD EPYC, Intel Xeon).", "r²SCAN relaxation of the stack in the DFT code, 10 runs (366 atoms): 566 to 914 s each on 16 vCPUs (AMD EPYC, Intel Xeon)."]}